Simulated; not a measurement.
{"formula": "Ba2ZnF6", "space_group": "P2_1/c", "property": "orbital make-up of the electronic states", "method": {"name": "r²SCAN, with Löwdin's projections of the states", "program": "our DFT code", "known_error": "In our tests on 61 crystals, our DFT code and VASP agreed within 0.05 eV on a centre and 1 point on a share nine times in ten, but another choice of orbitals often changes a share by 10 to 60% of itself, and typically moves a centre by 0.1 eV, or by 0.3 for an early metal's d and 0.7 for a metal's p."}, "notes": ["Our DFT code projects the states on free atoms' orbitals, made orthogonal by Löwdin's method, and our own script averages over energy, so counts and shares are approximate.", "A shell's centre is the mean energy of the middle 80% of its filled states, over all its element's atoms, and its marks are the means around their 10% and 90% points. Its count includes its share of the bonds, so a formally empty shell has one too.", "What a shell has below the lowest energy that is counted, as in the 2s bands of N, O and F, is left out, so its count can be short.", "In our tests against measurement (in arXiv:1505.05245 and arXiv:2007.11150), r²SCAN put the d states of Zn and Cd 1.6 to 3.2 eV too high.", "Energies are from the valence-band top, and states are counted down to −12 eV, or −17 for Ba 5p and Zn 3d. A shell may have gaps between its marks, so its centre is a mean and needn't be a level. Weight in a distant band can pull a mark far out, and the centre too.", "The shares of the highest filled and the lowest empty state are means over any states that are degenerate with them. Those within 0.3 eV can differ, since a flatter band nearby can outweigh that state.", "The empty d shell of Ba is projected on for the shares, and not for the counts.", "The d shell of Ba is wide enough to take in part of the neighbours' states, so its weight in the filled states can be too high.", "These states are calculated without spin–orbit coupling, which would split Ba 5p.", "The remaining notes are on the crystal's structure and ground state.", "The gap of a halide in r²SCAN is typically 25 to 35% too narrow, by our tests."], "caution": "Some of these results are doubtful; see the notes after them.", "structure": {"cell": {"a": 5.506, "b": 6.912, "c": 9.423, "beta": 121.16}, "sites": [["Ba", "4e", 0.2837, 0.0974, 0.7356], ["Zn", "2a", 0, 0, 0], ["F", "4e", 0.1484, 0.0366, 0.2415], ["F", "4e", 0.1956, 0.7296, 0.057], ["F", "4e", 0.3483, 0.1436, 0.0388]], "relaxed_in": "r²SCAN", "starting_structure": "a calculated one from the Alexandria database"}, "values": {"filled_shells": {"Ba 5p": {"electrons_per_atom": 5.9, "centre_eV": -9.28, "lower_mark_eV": -9.5, "upper_mark_eV": -8.1}, "Zn 3d": {"electrons_per_atom": 10.0, "centre_eV": -2.84, "lower_mark_eV": -4.0, "upper_mark_eV": -0.4}, "F 2p": {"electrons_per_atom": 5.8, "centre_eV": -1.93, "lower_mark_eV": -3.6, "upper_mark_eV": -0.9}}, "shares_within_0.3_eV_of_the_valence_band_top_percent": {"F 2p": 62, "Zn 3d": 36, "Ba 5d": 1, "the rest": 1}, "shares_within_0.3_eV_of_the_conduction_band_bottom_percent": {"F 2p": 4, "Ba 5d": 1, "the rest": 94}, "shares_of_the_highest_filled_state_percent": {"F 2p": 63, "Zn 3d": 36, "the rest": 1}, "shares_of_the_lowest_empty_state_percent": {"F 2p": 3, "Ba 5d": 1, "the rest": 96}}, "ground_state": {"method": "r²SCAN", "program": "our DFT code", "energy_above_hull_meV_per_atom": 41, "magnetic_order": "none"}, "notes_on_the_results": {"notes": ["The highest energy at which Ba 5p holds most of the states is −8.99 eV, and the next band begins 4.85 eV above that.", "The rest of the states lies in shells that aren't named, such as most elements' outer s, or in no orbital, as between the atoms. At the conduction-band bottom it is so large that the named shells are a poor description. Most metals' empty p shells aren't projected on, so their neighbours' counts and shares take in part of that weight.", "The remaining notes are on the crystal's structure and ground state.", "The crystal lies 41 meV per atom above another structure of this formula, one built by analogy with a form of Ba₂CuF₆, in space group Cmce.", "Another structure of this formula, one from the Materials Project in space group I4/mmm, lies 36 meV per atom below the crystal."]}, "run_times": {"this_property": ["Our DFT code, r²SCAN single point with density of states, 2 runs (18 atoms, 60 k-points, 560-point k-mesh for the density of states): 70 to 85 s each on 16 vCPUs (Intel Xeon).", "Of these, the runs added for the analysis of the shells (methods run: r²SCAN) used 19 vCPU-minutes.", "Of these, the runs added for the analysis of the band edges (methods run: r²SCAN) used 23 vCPU-minutes.", "A calculation may also rest on runs that weren't added for it."]}}